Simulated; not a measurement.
{"formula": "SrPd2S4", "space_group": "P2_1/m", "property": "effective masses", "method": {"name": "r²SCAN without spin–orbit coupling or phonons, as the bare bands' conductivity masses, averaged over each edge's carriers at 300 K", "program": "The DFT code and BoltzTraP2 26.3.1"}, "notes": ["A carrier's mass is the harmonic mean over directions.", "The distance to the next band is the least at one k-point, among the states within 0.1 eV of the edge.", "Coordinates of k are in the reciprocal axes of the conventional cell."], "caution": "Some of these results are doubtful; see the notes after them.", "structure": {"cell": {"a": 6.554, "b": 6.784, "c": 7.04, "beta": 108.08}, "sites": [["Sr", "2e", 0.3024, 0.25, 0.5035], ["Pd", "2a", 0, 0, 0], ["Pd", "2e", 0.522, 0.25, 0.0105], ["S", "2e", 0.0361, 0.25, 0.7827], ["S", "2e", 0.8091, 0.25, 0.4994], ["S", "4f", 0.3701, 0.0083, 0.1585]], "relaxed_in": "r²SCAN", "starting_structure": "a calculated one from the Open Quantum Materials Database"}, "values": {"electron_mass_mₑ": 0.72, "electron_masses_by_direction_mₑ": {"at 17° from [101]": 0.49, "along b": 0.84, "at 12° from [10−1]": 1.1}, "electron_density_of_states_mass_mₑ": 0.78, "effective_density_of_conduction_states_at_300_K_per_cm3": 1.7e+19, "conduction_bottom_at": "zone-boundary point k = (0.5, 0, −0.5)", "distance_to_the_next_conduction_band_eV": 0.96, "hole_mass_mₑ": 1.7, "hole_masses_by_direction_mₑ": {"at 10° from [101]": 1.1, "along b": 1.9, "at 15° from [10−1]": 3.8}, "hole_density_of_states_mass_mₑ": 5.0, "effective_density_of_valence_states_at_300_K_per_cm3": 2.8e+20, "valence_top_at": "near k = (0.25, 0.27, 0.15)", "distance_to_the_next_valence_band_eV": 0.0}, "ground_state": {"method": "r²SCAN", "program": "dft", "energy_above_hull_meV_per_atom": 38, "magnetic_order": "none"}, "notes_on_the_results": {"notes": ["The gap of these bands, 1.03 eV, is well under HSE06's with spin–orbit coupling, 1.72, so their edges may be other states than the real ones, or have other shapes.", "The remaining notes are on the crystal's structure and ground state.", "At its size, the gap in r²SCAN is typically 20 to 40% too narrow, by our tests, and can be under half the real one."], "on_the_method": {"known_error": "These bands' gap is far from HSE06's, which our tests don't cover, and a light band's mass can then be off by a factor of two or more."}}, "run_times": {"this_property": ["r²SCAN single point with band energies, 6 runs (14 atoms, 36 k-points): from 8 s (bands at 62 k-points) to 23 s (bands at 320 k-points) on 16 vCPUs (AMD EPYC), summing to 1.7 min.", "r²SCAN single point with band energies (14 atoms, 36 k-points, bands at 1 k-point): 14 s on 4 vCPUs (AMD EPYC).", "BoltzTraP2, band interpolation and Boltzmann transport (14 atoms, 5 bands, 652 irreducible k-points): 35 s on 4 vCPUs (Intel Xeon).", "Together these used 30 vCPU-minutes."]}}